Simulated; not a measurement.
{"formula": "Ga2TeS2", "space_group": "I4_1md", "property": "electric field gradients and quadrupole couplings", "method": {"name": "r²SCAN+rVV10", "program": "dft", "known_error": "In our tests on 74 crystals, 83 quadrupole couplings of various elements lay typically 10% from the measured ones, and within 25% four times in five, though small ones can be far off."}, "notes": ["The gradients are for atoms at rest. Vzz is the tensor's principal value of largest size. A coupling is the size of eQVzz/h, for the isotope's tabulated quadrupole moment Q (Stone, IAEA, INDC(NDS)-0833, 2021).", "Spin–orbit coupling is left out, which can move the gradients at and beside Te. In our tests it moved some heavy elements' by next to nothing, and Bi's in Bi₂Se₃ by over half.", "The remaining notes are on the crystal's structure and ground state.", "The gap in r²SCAN+rVV10 is typically 20 to 30% too narrow, by our tests.", "With spin–orbit coupling a gap in r²SCAN+rVV10 is usually too narrow, so it needn't be nearer the real one than the gap without."], "structure": {"cell": {"a": 7.079, "c": 10.12}, "sites": [["Ga", "8b", 0, 0.2222, 0], ["Te", "4a", 0, 0, 0.5883], ["S", "8b", 0, 0.2578, 0.2247]], "relaxed_in": "r²SCAN+rVV10", "starting_structure": "a calculated one from the Materials Project"}, "values": {"sites": {"Ga": {"Vzz_1e21_V_per_m2": -4.75, "asymmetry": 0.6, "Vzz_axis": "towards a neighbouring Te", "isotope": "69Ga", "quadrupole_coupling_size_MHz": 19.6, "highest_NQR_line_MHz": 10.4}, "Te": {"Vzz_1e21_V_per_m2": -54.4, "asymmetry": 0.41}, "S": {"Vzz_1e21_V_per_m2": -5.57, "asymmetry": 0.12, "isotope": "33S", "quadrupole_coupling_size_MHz": 9.35, "highest_NQR_line_MHz": 4.68}}}, "ground_state": {"method": "r²SCAN+rVV10", "program": "dft", "energy_above_hull_meV_per_atom": 0, "magnetic_order": "none"}, "notes_on_the_results": {"notes": ["By Löwdin's projections, Ga's p orbital along the axis of Vzz holds 0.65 electrons, and the two across it 0.54 each on average. These counts move charge from anions to cations, so they compare only between sites with like neighbours, and to about 0.03 electron. So small an imbalance says little about the gradient."]}, "run_times": {"this_property": ["r²SCAN+rVV10 single point with electric field gradients (10 atoms, 144 k-points): 9 s on 4 vCPUs (AMD EPYC).", "r²SCAN+rVV10 single point (10 atoms, 144 k-points): 11 s on 4 vCPUs (AMD EPYC).", "Together these used 80 vCPU-seconds."]}}